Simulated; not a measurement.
{"formula": "SrPt2CuSi2", "space_group": "P-3m1", "property": "orbital make-up of the electronic states", "method": {"name": "r²SCAN, with Löwdin's projections of the states", "program": "our DFT code", "known_error": "In our tests on 61 crystals, our DFT code and VASP agreed within 0.05 eV on a centre and 1 point on a share nine times in ten, but another choice of orbitals often changes a share by 10 to 60% of itself, and typically moves a centre by 0.1 eV, or by 0.3 for an early metal's d and 0.7 for a metal's p."}, "notes": ["Our DFT code projects the states on free atoms' orbitals, made orthogonal by Löwdin's method, and our own script averages over energy, so counts and shares are approximate.", "A shell's centre is the mean energy of the middle 80% of its filled states, over all its element's atoms, and its marks are the means around their 10% and 90% points. Its count includes its share of the bonds, so a formally empty shell has one too.", "Energies are from the Fermi level, and states are counted down to −12 eV, or −17 for Si 3p. A shell may have gaps between its marks, so its centre is a mean and needn't be a level. Weight in a distant band can pull a mark far out, and the centre too.", "Densities of states are of both spins, and are converged to about 5%, except beside narrow peaks and in dips. Those at the Fermi level are averaged over about 0.1 eV, so beside a steep edge they take in its tail.", "The rest of the states lies in shells that aren't named, such as most elements' outer s, or in no orbital, as between the atoms. Most metals' empty p shells aren't projected on, so their neighbours' counts and shares take in part of that weight.", "The empty d shell of Sr is projected on for the shares, and not for the counts.", "The d shell of Sr is wide enough to take in part of the neighbours' states, so its weight at the Fermi level can be too high.", "These states are calculated without spin–orbit coupling, which would split Pt 5d."], "structure": {"cell": {"a": 4.159, "c": 7.279}, "sites": [["Sr", "1a", 0, 0, 0], ["Pt", "2d", "1/3", "2/3", 0.3253], ["Cu", "1b", 0, 0, 0.5], ["Si", "2d", "1/3", "2/3", 0.6774]], "relaxed_in": "r²SCAN", "starting_structure": "a calculated one from the Alexandria database"}, "values": {"filled_shells": {"Pt 5d": {"electrons_per_atom": 9.1, "centre_eV": -4.3, "lower_mark_eV": -6.5, "upper_mark_eV": -2.3}, "Cu 3d": {"electrons_per_atom": 9.7, "centre_eV": -3.29, "lower_mark_eV": -5.1, "upper_mark_eV": -2.5}, "Si 3p": {"electrons_per_atom": 3.1, "centre_eV": -4.05, "lower_mark_eV": -7.1, "upper_mark_eV": -0.7}}, "states_at_the_fermi_level_per_eV_per_atom": 0.31, "mean_states_per_eV_per_atom_in_ranges_from_the_fermi_level": {"−1.5 to 0 eV": 0.36, "−0.3 to 0 eV": 0.3, "0 to 0.3 eV": 0.33, "0 to 1.5 eV": 0.35}, "shares_at_the_fermi_level_percent": {"Si 3p": 37, "Pt 5d": 26, "Sr 4d": 14, "Cu 3d": 8, "the rest": 16}, "states_at_the_fermi_level_per_eV_per_atom_of_its_element": {"Sr 4d": 0.26, "Pt 5d": 0.24, "Cu 3d": 0.14, "Si 3p": 0.34}}, "ground_state": {"method": "r²SCAN", "program": "our DFT code", "energy_above_hull_meV_per_atom": 46, "magnetic_order": "none"}, "notes_on_the_results": {"notes": ["Within 1.5 eV of the Fermi level the density of states, per eV and atom and averaged over about 0.1 eV, is highest (0.48) at −0.50 eV. Within 1.5 eV of the Fermi level it is lowest (0.28) at +0.35 eV."]}, "run_times": {"this_property": ["Our DFT code, r²SCAN single point with density of states, 2 runs (6 atoms, 500 k-points, 2,916-point k-mesh for the density of states): 12 s each on 16 vCPUs (AMD EPYC).", "Of these, the runs added for the analysis of the shells (methods run: r²SCAN) used 3.2 vCPU-minutes.", "Of these, the runs added for the analysis of the Fermi level (methods run: r²SCAN) used 3.2 vCPU-minutes.", "A calculation may also rest on runs that weren't added for it."]}}